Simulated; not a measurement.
{"formula": "LiBaLaSe3", "space_group": "Cmcm", "property": "band gap", "method": {"name": "HSE06, without phonons or spin–orbit coupling, but for the values that name the coupling", "program": "dft", "known_error": "In our tests on 150 semiconductors to which it gave 1 to 4 eV, HSE06 missed the measured gap by 0.3 eV on average, and was up to about 1 eV too narrow in ionic ones."}, "notes": ["The change that spin–orbit coupling makes to the gap is from HSE06 made self-consistent with it.", "In our tests on 16 gaps under 4 eV, HSE06 with the coupling was 0.2 eV narrower than measured on average, and it can be 1 eV narrower in an ionic crystal.", "Coordinates of k are in the reciprocal axes of the conventional cell."], "values": {"band_gap_eV": 2.45, "gap_type": "indirect", "valence_top_at": "Γ", "conduction_bottom_at": "zone-boundary point k = (0, 1, 0)", "least_direct_gap_eV": 2.63, "least_direct_gap_at": "zone-boundary point k = (0, 1, 0)", "band_gap_with_spin_orbit_eV": 2.33, "least_direct_gap_with_spin_orbit_eV": 2.58}, "structure": {"cell": {"a": 4.376, "b": 13.942, "c": 11.205}, "sites": [["Li", "4c", 0, 0.4716, 0.25], ["Ba", "4c", 0, 0.7475, 0.25], ["La", "4a", 0, 0, 0], ["Se", "4c", 0, 0.0722, 0.25], ["Se", "8f", 0, 0.3628, 0.0696]], "relaxed_in": "r²SCAN+rVV10", "starting_structure": "a calculated one from the Open Quantum Materials Database"}, "ground_state": {"method": "r²SCAN+rVV10", "program": "dft", "energy_above_hull_meV_per_atom": 0, "band_gap_eV": 2.08, "magnetic_order": "none"}, "run_times": {"this_property": ["HSE06 single point with band energies, 2 runs (12 atoms, bands at 3 k-points): 19 s (12 k-points) and 33 s (24 k-points) on 16 vCPUs (Intel Xeon).", "r²SCAN+SOC single point with band energies (12 atoms, 24 k-points, with a search for the band edges over many further k-points): 19 s on 16 vCPUs (Intel Xeon).", "HSE06+SOC single point (12 atoms, 12 k-points): 70 s on 16 vCPUs (Intel Xeon).", "r²SCAN single point, 2 runs (12 atoms): 11 s (24 k-points) and 19 s (108 k-points) on 4 vCPUs (Intel Xeon).", "r²SCAN single point with band energies (12 atoms, 24 k-points, bands at 57 k-points): 10 s on 16 vCPUs (Intel Xeon).", "r²SCAN single point with band energies, 2 runs (12 atoms, 24 k-points, bands at 8 k-points): 11 to 13 s each on 4 vCPUs (Intel Xeon).", "Together these used 44 vCPU-minutes."]}}